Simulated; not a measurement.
{"formula": "AgGaSe2", "space_group": "I-42d", "property": "the electronic and static permittivities, Born charges and optical vibrations at Γ", "method": {"name": "the dielectric response, starting from the crystal as relaxed in r²SCANh", "program": "our DFT code", "as_run": ["Our DFT code calculated the response to a field and the vibrations at Γ by perturbation theory in r²SCANh, for the relaxed crystal. The force constants come from a coarser k-mesh than usual, and are corrected by the change that r²SCAN shows between the two."], "in_general": "Perturbation theory gives the electronic permittivity and, except in most magnets, the Born charges. Where it can't take the ground state's functional, another stands in. Harmonic vibrations give the ions' part. Against measurements, r²SCAN's electronic permittivity was typically 5% off (HSE06's 2%), at worst 31% high or 66% low, and the top frequency 3%. Across 120 crystals, r²SCAN's static permittivity was typically 4% off below 20, and 21% above. Our DFT code gives the electrons' response and force constants. A repeat uses VASP. Our own scripts take slopes where runs give only forces or Berry phases, impose symmetry and sum rules, find the modes, and apply Gonze and Lee's formulas."}, "notes": ["Our DFT code calculated the response to a field and the vibrations at Γ by perturbation theory in r²SCANh, for the relaxed crystal. The force constants come from a coarser k-mesh than usual, and are corrected by the change that r²SCAN shows between the two."], "caution": "Some of these results are doubtful; see the notes after them.", "structure": {"cell": {"a": 6.012, "c": 10.978}, "sites": [["Ag", "4a", 0, 0, 0], ["Ga", "4b", 0, 0, 0.5], ["Se", "8d", 0.2837, 0.25, 0.125]], "relaxed_in": "r²SCANh", "starting_structure": "a measured one from the Crystallography Open Database"}, "values": {"electronic_permittivity": null, "static_permittivity": null, "refractive_index": null, "birefringence": null, "lowest_optical_vibration_at_Γ_in_cm⁻¹": null, "highest_vibration_at_Γ_without_the_longitudinal_shift_in_cm⁻¹": null, "highest_vibration_at_Γ_with_the_longitudinal_shift_in_cm⁻¹": null}, "notes_on_the_results": {"notes": ["This tool's values are printed only as calculated, and are too unsure to count as results. The response to a field didn't converge with the k-points of our usual mesh, nor with those of a finer one.", "Electronic permittivity ε∞, with the ions held: 7.02 in the plane of a and b and 6.85 along c, with a mean of 6.96. Well below the gap and above the vibrations, the mean gives a refractive index of 2.639, and the birefringence is 0.031, with the lower index for a field along c.", "Born charges in e, as means over directions: Ag +1.19, Ga +2.73, Se −1.96 (principal values −2.79, −1.75 and −1.35).", "Static permittivity, with the ions free and the cell held: 9.70 in the plane of a and b and 9.72 along c, with a mean of 9.71. Of the 2.74 that the ions add to the mean, 1.08 comes from the vibration at 242 cm⁻¹ (kinetic energy 61% Ga and 39% Se), 0.48 from that at 148 cm⁻¹ (73% Se, 17% Ag and 10% Ga) and 0.47 from that at 243 cm⁻¹ (60% Se and 40% Ga). The lowest vibration that adds 0.1 or more is at 82 cm⁻¹ (39% Ag, 34% Ga and 27% Se), and adds 0.11. The polar vibrations' mean frequency, weighted by what each adds and taken over inverse squares, is 170 cm⁻¹. That leaves out those under 82 cm⁻¹, which together add only 0.05.", "Optical vibrations at Γ, without the longitudinal shift, in cm⁻¹: 27* (×2), 55, 56*, 82* (×2), 131* (×2), 148*, 152, 154* (×2), 156, 175, 209, 237, 242* (×2), 243*, 244* (×2). Those marked * are infrared-active. The lowest one's kinetic energy is 66% Ag and 30% Se, and the highest one's 51% Se and 49% Ga. With the field that a long polar wave brings, the highest frequency in any direction is 269 cm⁻¹, and that vibration's kinetic energy is 57% Ga and 43% Se."], "on_the_method": {"caveats": ["This tool's values are printed only as calculated, and are too unsure to count as results."]}}, "run_times": {"this_calculation": ["Our DFT code, r²SCANh DFPT Γ-point phonons with their ground state (8 atoms, 32 k-points): 11 min on 16 vCPUs (AMD EPYC).", "Our DFT code, r²SCAN DFPT Γ-point phonons with their ground state (8 atoms, 32 k-points): 6.0 min on 4 vCPUs (AMD EPYC).", "Our DFT code, r²SCAN DFPT Γ-point phonons with their ground state (8 atoms, 5×5×5 k-mesh): 2.2 min on 16 vCPUs (AMD EPYC).", "Our DFT code, r²SCANh single point (8 atoms, 36 k-points): 49 s on 16 vCPUs (Intel Xeon).", "Our DFT code, r²SCANh DFPT permittivity and Born charges with their ground state (8 atoms, 36 k-points): 6.0 min on 16 vCPUs (AMD EPYC).", "Our DFT code, r²SCANh DFPT permittivity and Born charges with their ground state (8 atoms, 6×6×6 k-mesh): 6.2 h on 32 vCPUs (Intel Xeon).", "Our DFT code, r²SCAN DFPT permittivity and Born charges with their ground state (8 atoms, 36 k-points): 86 s on 4 vCPUs (AMD EPYC).", "Our DFT code, r²SCAN DFPT permittivity and Born charges with their ground state, 2 runs (8 atoms): 3.0 min (5×5×5 k-mesh, 10×10×10 k-mesh for the field's response in a reduced basis) and 4.7 min (6×6×6 k-mesh) on 16 vCPUs.", "Together these used 207 vCPU-hours."]}}